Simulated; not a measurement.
{"step": "SiH4* + Br* → SiH3* + HBr*", "covered_by": "Br*, 7 in the cell, or 6.3 a nm²", "face": "Mo(321)", "about": "Part of a network of reactions for the thermal atomic layer deposition of Mo on itself. The slab was cut from the crystal at rev-vdW-DF2's lattice (a = 3.149 Å), and is 8.2 Å thick, with its lowest 45% of atoms held. It has narrow (110) terraces, between close-packed steps. In rev-vdW-DF2's tests of this slab with Cl, CO and an adatom, a finer k-mesh than the energies' moved an energy of adsorption by up to 0.02 eV (0.9%), a wider cell (where the site was the same) by 0.010 eV (0.5%), and more held layers by 0.007 eV (0.4%), where the percentages are of those energies' mean size.", "method": "Plane-wave PAW DFT in our DFT code. rev-vdW-DF2 made the structures and vibrations, from starts that learned potentials proposed, and r²SCAN+rVV10, optB88-vdW and RPBE are single points on those structures. optB88-vdW is close kin to rev-vdW-DF2, so their agreement shows little. RPBE has no dispersion, so it binds large fragments too weakly, to the slab and to each other. A star marks what is adsorbed. Energies are electronic, with no zero-point energy unless they say so. PET-MAD ran with D3 dispersion. The slab is Mo66, with its lowest 30 atoms held, in a cell of 1.11 nm² by 25 Å, with a dipole correction. Its k-mesh is 2×2 shifted for structures and 3×3 for energies, which are extrapolated from a Gaussian smearing of 0.2 eV. Each energy had a search for lower electronic states. rev-vdW-DF2's also tested for a magnet, and the other methods have spin only where it found one. In a bond or a structure the slab's atoms are marked (s) and the layer's (l), and z is from the slab's highest atom under the layer alone. Atoms count as bonded within 1.22 times the sum of their covalent radii plus 0.1 Å, and hollows of different stacking aren't told apart. Wavenumbers are with the slab held still, so by the reduced mass the stretch of a bond to one of its atoms is too low, by up to about half where that atom is much the lighter. The layer is held still too, so the stretch of a heavy atom's bond to one of its light atoms can be several times too low. The layer's copies are spectators, and whatever the equation names is added to them. Every structure has that same count, which stay whole on the slab but are arranged anew, and its energy is taken against the layer alone, as its own search arranged it, which needn't be the lowest way. What is added can squeeze the spectators into the rest of a small cell, which can cost more than on a wide face at this coverage. Only a metal atom that is added, bare or in a complex, may bond to spectators, and not if one of its ligands is their like. Any other bond to one counts as another species, and so as another step. Whether such a layer would form, or last at a process's temperature, isn't tested here. Each reactant and product is at its lowest found, in a cell of its own with the whole layer. But SiH4* was sought by landing the free molecule, so a lower form may lie behind a barrier. A path may pass through such a form, and the values still count from the given one.", "the_layer_alone_in_rev-vdW-DF2": {"copies_by_their_bonds": {"Br to 3 Mo": 4, "Br to 2 Mo": 3}}, "search": "The learned potential PET-MAD began 36 scans and 80 guesses with the bonds half made, and refined the lowest.", "known_errors": ["Against 15 barriers of small molecules on Ru, Rh, Ir and NiAl, derived from measurements (three are those of functionals that match molecular beams, one of them RPBE), the mean absolute error was 0.41 eV (46% of the mean size) in rev-vdW-DF2, 0.50 (55%) in r²SCAN+rVV10, 0.35 (39%) in optB88-vdW and 0.16 (18%) in RPBE. On average rev-vdW-DF2 put the 7 from the gas 0.56 eV (77%) too low, the 5 splittings on the surface 0.29 eV (31%) too low and the 3 recombinations 0.28 eV (22%) too high. In rev-vdW-DF2, 29 differences between them of over 0.2 eV (0.87 on average) were 58% off, and 86% had the right sign. So rev-vdW-DF2 missed our pass mark (0.2 eV and 25%, with differences under 50% off and 85% right in sign). RPBE met it. Trends between faces are barely tested. No measured case had a halogen, a precursor or a large ligand, or was on Mo or a silicide.", "That check is of clean faces. Among spectators only two values were checked, water's binding among O on Ru and CO's barrier to burning among O on Rh (with 0.44 of a layer, against the measured 0.5), and the mean absolute error was 0.18 eV (20% of the mean size) in rev-vdW-DF2, 0.33 (37%) in r²SCAN+rVV10, 0.18 (21%) in optB88-vdW and 0.27 (30%) in RPBE. These are too few for a pass.", "A lower arrangement may exist. A fragment that is no step's reactant has seldom had such a start.", "Of 161 random states and tops on covered faces, a search twice as long from another seed found one lower by over 0.1 eV for 29 (18%), by 1.12 eV at most, and only a higher one for 25. It found one for 1 of the 2 that had none.", "In 14 random cases with no spin in the narrower cells, VASP's r²SCAN+rVV10 gave the saddles' heights over their two ends within 0.008 eV of this program's on average (1.0% of their mean size), and 0.04 eV at worst."], "outcome": "Its barrier is unknown, which doesn't show that the step is slow. At the top that was found, a spectator had reacted or been pushed off, or an atom of the slab had left its site. That may mean that the layer leaves it no room or reacts with it, or only that the search failed.", "reaction_energy_eV": {"covered": {"rev-vdW-DF2": 0.62, "r²SCAN+rVV10": 0.71, "optB88-vdW": 0.56, "RPBE": 0.13, "range": "0.58 eV, 115% of their mean size (0.15 eV without RPBE)", "signs": "agree"}}, "notes": ["HBr* is bound differently on the clean face (Br to 2 Mo), so the two faces' values are of unlike states."], "doubts": ["Some of these results are doubtful; see the notes after them."], "notes_on_the_results": {"doubts": ["In rev-vdW-DF2 2 of 6 starts of SiH4* didn't stay as they were. The lowest of those became SiH3* + H*, 0.13 eV below the given state, which may be short-lived.", "On PET-MAD 30 of 56 starts of SiH4* broke up, so it may split where it reaches the slab, as most of those starts put it in a ready hole in the layer. Its state is only the lowest that stayed whole."]}, "run_times": ["a search for a fragment's layers with the learned potential PET-MAD (80 atoms): 1,200 s on 16 vCPUs (AMD EPYC).", "anneals by molecular dynamics, and relaxations with a learned potential, and not DFT (73 atoms): 96 s on one shared H100.", "relaxations with a learned potential, and not DFT (73 atoms): 1 s on one shared H100.", "rev-vdW-DF2 relaxation of a slab in our DFT code, 4 runs (73 atoms): 66 to 90 s each on 16 vCPUs (AMD EPYC).", "rev-vdW-DF2 single point on a slab in our DFT code, with a search for lower electronic states, 4 runs (73 to 79 atoms): 27 to 437 s each on 16 vCPUs (AMD EPYC, Intel Xeon).", "a search for a fragment's poses with the learned potential PET-MAD (71 atoms): 229 s on 16 vCPUs (AMD EPYC).", "a search for a step's saddles with the learned potential PET-MAD, 2 runs (72 to 79 atoms): 521 to 1,778 s each on 16 vCPUs (AMD EPYC).", "a search for a fragment's poses among spectators with the learned potential PET-MAD (78 atoms): 557 s on 16 vCPUs (Intel Xeon).", "rev-vdW-DF2 search for a saddle and its ends in our DFT code, with the learned potential PET-MAD choosing the steps (79 atoms): 2,147 s on 16 vCPUs (Intel Xeon).", "r²SCAN+rVV10 single point on a slab in our DFT code, with a search for lower electronic states, 2 runs (73 to 79 atoms): 265 to 345 s each on 16 vCPUs (Intel Xeon).", "optB88-vdW single point on a slab in our DFT code, with a search for lower electronic states, 2 runs (73 to 79 atoms): 54 to 55 s each on 16 vCPUs (AMD EPYC).", "RPBE single point on a slab in our DFT code, with a search for lower electronic states, 2 runs (73 to 79 atoms): 44 to 152 s each on 16 vCPUs (AMD EPYC, Intel Xeon).", "rev-vdW-DF2 force constants of an adsorbate by finite differences in our DFT code (79 atoms): 598 s on 16 vCPUs (AMD EPYC)."]}